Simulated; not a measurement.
{"formula": "LuCoC2", "space_group": "Amm2", "property": "electric field gradients and quadrupole couplings", "method": {"name": "r²SCAN", "program": "dft", "known_error": "In our tests on 74 crystals, 83 quadrupole couplings of various elements lay typically 10% from the measured ones, and within 25% four times in five, though small ones can be far off."}, "notes": ["The gradients are for atoms at rest. Vzz is the tensor's principal value of largest size. A coupling is the size of eQVzz/h, for the isotope's tabulated quadrupole moment Q (Stone, IAEA, INDC(NDS)-0833, 2021).", "Spin–orbit coupling is left out, which can move the gradients at and beside Lu. In our tests it moved some heavy elements' by next to nothing, and Bi's in Bi₂Se₃ by over half."], "caution": "Some of these results are doubtful; see the notes after them.", "values": {"sites": {"Lu": {"Vzz_1e21_V_per_m2": 2.57, "asymmetry": 0.19, "isotope": "175Lu", "quadrupole_coupling_size_MHz": 217, "highest_NQR_line_MHz": 46.2}, "Co": {"Vzz_1e21_V_per_m2": 7.62, "asymmetry": 0.19, "Vzz_axis": "along a", "isotope": "59Co", "quadrupole_coupling_size_MHz": 77.3, "highest_NQR_line_MHz": 16.5}, "C": {"Vzz_1e21_V_per_m2": -2.62, "asymmetry": 0.89}}}, "structure": {"cell": {"a": 3.435, "b": 4.442, "c": 5.911}, "sites": [["Lu", "2a", 0, 0, 0], ["Co", "2b", 0.5, 0, 0.3833], ["C", "4e", 0.5, 0.1549, 0.6928]], "relaxed_in": "r²SCAN", "starting_structure": "a calculated one from the Materials Project"}, "ground_state": {"method": "r²SCAN", "program": "dft", "energy_above_hull_meV_per_atom": 0, "magnetic_order": "none"}, "notes_on_the_results": {"notes": ["By Löwdin's projections, Co's d orbitals hold 7.83 electrons, and dxy + dx²−y² − (dxz + dyz)/2 − dz² is −0.29, with z along the axis of Vzz. These counts move charge from anions to cations, so they compare only between sites with like neighbours, and to about 0.03 electron. A positive imbalance makes Vzz more positive, but uneven p orbitals, which aren't counted, often outweigh it.", "At Lu and C, a coarser mesh of k-points may change the gradient by up to a quarter, or by 0.04 × 10²¹ V/m² where it is small.", "Where the asymmetry is near 1, Vzz's sign and axis say little.", "The remaining notes are on the crystal's structure and ground state.", "Learned potentials relaxed some other structures of this formula and put them higher, and DFT didn't calculate them, so one may still be lower."]}, "run_times": {"this_property": ["r²SCAN single point with electric field gradients, 2 runs (4 atoms): 22 s (8,664 k-points) and 35 s (22,500 k-points) on 16 vCPUs (AMD EPYC).", "r²SCAN single point (4 atoms, 4,500 k-points): 60 s on 4 vCPUs (AMD EPYC).", "Together these used 19 vCPU-minutes."]}}